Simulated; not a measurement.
{"formula": "Ge0.233In0.767Te", "space_group": "Fm-3m", "property": "random alloy", "of": {"alloy": "Ge1-xInxTe", "x": 0.767}, "method": {"name": "r²SCAN+rVV10 on a special quasirandom cell of 60 atoms, at 0 K and without the entropy of mixing", "program": "The DFT code, and icet 4.0 for the arrangement", "known_error": "We have no test on such alloys, and in our tests on eight alloys of two metals, the mixing energy missed the measured or fitted one by 17 meV per atom on average, and by 48 in Cu–Au."}, "notes": ["Ge and In differ by an odd number of valence electrons. The cell has no spin and no defect to compensate that, where a real alloy may trap or compensate its carriers.", "Neither end member was found to have moments, and the cell was calculated without spin.", "The distances are means over each shared site's 6 nearest atoms.", "The formation energy is relative to diamond Ge, fcc In and trigonal Te."], "caution": "Some of these results are doubtful; see the notes after them.", "structure": {"cell": {"a": 6.137}, "sites": [[{"Ge": 0.233, "In": 0.767}, "4a", 0, 0, 0], ["Te", "4b", 0.5, 0.5, 0.5]], "relaxed_in": "r²SCAN+rVV10", "starting_structure": "one between the relaxed GeTe and InTe, both begun in the structure of GeTe, which is a calculated one from the Materials Project"}, "values": {"mixing_energy_meV_per_atom": 5.9, "interaction_parameter_eV_per_shared_site": 0.066, "formation_energy_eV_per_atom": -0.298, "density_g_per_cm3": 6.68, "volume_Å3_per_atom": 28.89, "volume_above_vegards_law_percent": 0.2, "mean_nearest_neighbour_distances_Å": {"Ge–Te": 3.02, "In–Te": 3.09}}, "ground_state": {"method": "r²SCAN+rVV10", "program": "dft", "energy_above_hull_meV_per_atom": 80}, "notes_on_the_results": {"notes": ["The cell has no gap in r²SCAN+rVV10, so HSE06 wasn't run.", "By a learned potential, GeTe would distort in this structure and gain 24 meV per atom. Its energy and volume leave that out, while the alloy's cell was free to distort, so the mixing energy may be too low, and the departure from Vegard's law may be the distortion's.", "Among measured and predicted phases the hull is of In7Te10 (R32), InTe (R3m) and Ge, and lies 74 meV per atom below the end members in this structure, from which the mixing energy is taken.", "The mixing energy takes the end members on their usual meshes, and would be 9.0 meV per atom with them on the cell's own k-points. In our tests on small cells of metals, the k-points left errors of up to 4 meV per atom in the mixing energy.", "The structure is the supercell's average, in GeTe's symmetry, and the atoms lie up to 0.13 Å from its sites. A learned potential took the relaxation's first steps, and DFT finished it."]}, "run_times": {"this_property": ["r²SCAN+rVV10 single point, 3 runs (2 atoms): from 3 s (6×6×6 k-mesh, spin-polarised) to 5 s (6×6×6 k-mesh) on 4 vCPUs (AMD EPYC), summing to 11 s.", "r²SCAN+rVV10 relaxation (2 atoms, 7×7×7 k-mesh, 4 steps): 3 s on 4 vCPUs (AMD EPYC).", "r²SCAN+rVV10 single point with band energies, 6 runs (2 atoms, 432 k-points): from 2 s (bands at 34 k-points) to 4 s (bands at 3 k-points) on 4 vCPUs (AMD EPYC), summing to 16 s.", "r²SCAN+rVV10+SOC single point with band energies (2 atoms, 6×6×6 k-mesh, bands at 9 k-points): 6 s on 4 vCPUs (AMD EPYC).", "r²SCAN+rVV10+SOC single point with density of states (2 atoms, 14×14×14 k-mesh): 12 s on 16 vCPUs (AMD EPYC).", "The learned potential PET-MAD, first guess at the structure, which DFT may not use (2 atoms): 7 s on 4 vCPUs (AMD EPYC).", "r²SCAN+rVV10 single point, 5 runs (2 atoms): from 4 s (5×5×5 k-mesh, spin-polarised) to 23 s (1,920 k-points) on 4 vCPUs (Intel Xeon), summing to 55 s.", "r²SCAN+rVV10 single point (60 atoms, 4×4×4 k-mesh): 3.5 min on 16 vCPUs (Intel Xeon).", "r²SCAN+rVV10 relaxation, 3 runs (2 atoms): from 6 s (15×15×15 k-mesh, 4 steps) to 12 s (12×12×12 k-mesh, spin-polarised, 5 steps) on 4 vCPUs (Intel Xeon), summing to 26 s.", "r²SCAN+rVV10 relaxation (60 atoms, 3×3×3 k-mesh, 6 steps): 3.1 min on 16 vCPUs (Intel Xeon).", "r²SCAN+rVV10 single point with band energies (2 atoms, 9×9×9 k-mesh, bands at 132 k-points): 3 s on 4 vCPUs (Intel Xeon).", "The learned potential PET-MAD, relaxations of the shaken end members, with the choice of their supercell (60 atoms): 43 s on 4 vCPUs (AMD EPYC).", "icet and the learned potential PET-MAD, search for a special quasirandom structure, and its relaxation to start DFT from (60 atoms): 21 s on 4 vCPUs (AMD EPYC).", "Together these used 2.0 vCPU-hours.", "Of these, the runs added for a random alloy's supercell (methods run: r²SCAN+rVV10, a learned potential) used 1.9 vCPU-hours.", "A calculation may also rest on runs that weren't added for it.", "Its runs, timed or not, include those on its pure end members."]}}